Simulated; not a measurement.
{"formula": "Mg2Sn2AsP3", "space_group": "C2", "property": "band gap under pressure", "method": {"name": "r²SCAN+rVV10, from cells of slightly less and more volume with the shape and atoms relaxed, at 0 K", "program": "dft", "known_error": "In our tests of r²SCAN on nine mostly stiff crystals without moments, the gap's dE/d ln V was on average 1.0 eV from the measured one and its dE/dP 7 meV per GPa, though a soft crystal's error per GPa can be many times that."}, "notes": ["The slopes leave out spin–orbit coupling, which can change them.", "The remaining notes are on the crystal's structure and ground state.", "The gap in r²SCAN+rVV10 is typically 20 to 30% too narrow, by our tests."], "structure": {"cell": {"a": 12.981, "b": 5.911, "c": 5.949, "beta": 117.08}, "sites": [["Mg", "4c", 0.129, 0, 0.871], ["Sn", "4c", 0.1257, 0.4899, 0.3791], ["As", "2a", 0, 0.7481, 0], ["P", "2b", 0, 0.2456, 0.5], ["P", "4c", 0.2496, 0.2421, 0.2555]], "relaxed_in": "r²SCAN+rVV10", "starting_structure": "a calculated one from the Open Quantum Materials Database"}, "values": {"gap_slope_with_pressure_meV_per_GPa": 84.4, "gap_slope_with_log_volume_eV": -5.22, "least_direct_gap_slope_with_log_volume_eV": -5.22, "hydrostatic_bulk_modulus_GPa": 61.9}, "ground_state": {"method": "r²SCAN+rVV10", "program": "dft", "energy_above_hull_meV_per_atom": 2, "band_gap_eV": 1.57, "band_gap_with_spin_orbit_eV": 1.55, "magnetic_order": "none"}, "notes_on_the_results": {"notes": ["With 2% less and more volume (steps of 0.02 in ln V), and the shape and atoms relaxed, the pressure changes by +1.29 and −1.19 GPa, which is a bulk modulus of 61.9 GPa. Each 1% of volume changes a by 0.34%, b by 0.34% and c by 0.32%, and the angles too.", "The r²SCAN+rVV10 gap changes by +105 meV when squeezed and by −104 meV when stretched, so dE/d ln V is −5.22 eV and dE/dP is 84.4 meV per GPa.", "The gap stays direct, so the least direct gap has nearly the same slope."]}, "run_times": {"this_property": ["r²SCAN+rVV10 relaxation in a fixed cell, 7 runs (8 atoms, 200 k-points): from 12 s (3 steps) to 23 s (5 steps) on 16 vCPUs (AMD EPYC), summing to 1.9 min.", "r²SCAN+rVV10 single point with band energies, 3 runs (8 atoms, 48 k-points, bands at 48 k-points): 12 s each on 4 vCPUs (AMD EPYC), summing to 36 s.", "Together these used 33 vCPU-minutes."]}}